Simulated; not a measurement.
{"fragment": "RhCp(CO)", "formula": "RhC6H5O", "abbreviations": {"Cp": "cyclopentadienyl, C5H5"}, "face": "RhAl(110)", "about": "Part of a network of reactions for the thermal atomic layer deposition of RhAl on itself. The slab was cut from the crystal at rev-vdW-DF2's lattice (a = 2.990 Å), and is 6.4 Å thick, with its lowest 50% of atoms held and Al and Rh outermost. In rev-vdW-DF2 it had the lowest surface energy of 8 endings of 5 low-index faces that aren't polar, each in its smallest cell, at chemical potentials midway between those of the film's equilibria with its two neighbouring solids. In rev-vdW-DF2's tests of this slab with Cl, CO and an adatom, a finer k-mesh than the energies' moved an energy of adsorption by up to 0.04 eV (2.3%), a wider cell (where the site was the same) by 0.009 eV (0.5%), and more held layers by 0.06 eV (3.7%), where the percentages are of those energies' mean size.", "method": "Plane-wave PAW DFT. rev-vdW-DF2 made the structures and vibrations, from starts that learned potentials proposed, and r²SCAN+rVV10, optB88-vdW and RPBE are single points on those structures. optB88-vdW is close kin to rev-vdW-DF2, so their agreement shows little, and RPBE has no dispersion, so it binds large fragments too weakly. A star marks what is adsorbed. Each fragment is alone in its cell on a clean face, where a film that grows is crowded and rough. Energies are electronic, with no zero-point energy unless they say so. The slab is Al32Rh32, with its lowest 32 atoms held, in a cell of 1.01 nm² by 25 Å, with a dipole correction. Its k-mesh is 2×2 shifted for structures and 3×3 for energies, which are extrapolated from a Gaussian smearing of 0.2 eV. Each energy had a search for lower electronic states. rev-vdW-DF2's also tested for a magnet, and the other methods have spin only where it found one. Free molecules and solids were relaxed in rev-vdW-DF2 too, in cells and meshes of their own, and each method has one cutoff for them and the slab. Atoms count as bonded within 1.22 times the sum of their covalent radii plus 0.1 Å, and hollows of different stacking aren't told apart. Wavenumbers are with the slab held still, so by the reduced mass the stretch of a bond to one of its atoms is too low, by up to about half where that atom is much the lighter.", "search": "The learned potential PET-MAD relaxed 112 starts, which were made by docking it at random sites. It then tried 96 changes to the lowest. Another learned potential relaxed 144 more starts. DFT relaxed 5 of the proposed structures.", "known_errors": ["Against 9 binding energies of H, O and small molecules on Ru, Rh and Ir, derived from measurements, the mean absolute error was 0.33 eV (29% of the mean size) in rev-vdW-DF2, 0.49 (43%) in r²SCAN+rVV10, 0.33 (29%) in optB88-vdW and 0.29 (25%) in RPBE. In rev-vdW-DF2, all of them were too strong. RPBE's error is mostly that of NH₃ and two alkanes, which it binds too weakly or not at all. In rev-vdW-DF2, 7 differences between them of over 0.2 eV (0.61 on average) were 25% off, and 100% had the right sign. So rev-vdW-DF2 missed our pass mark (0.2 eV and 25%, with differences under 50% off and 85% right in sign). Trends between faces are barely tested. No measured case had a halogen, a precursor or a large ligand, or was on Mo or a compound.", "In all 26 whole reactions that were checked against tabulated enthalpies (of metal halides, carbonyls and RuO₄), all four methods put the way from the gaseous precursor to the film too far uphill, by a mean 1.6 to 1.9 eV a molecule (47% to 57% of the mean size). Their spread doesn't show this error, and how it's shared among the steps is unknown.", "A random 75 early fragments were searched again, about three times as hard and from another seed. In rev-vdW-DF2 that found a state over 0.1 eV lower (3% of a mean formation energy) in 6 of them, by at most 0.8 eV. The larger ones among them had had about 50 to 65 starts on PET-MAD, where later ones have 112."], "first_starts_that_became_something_else_on_PET-MAD": {"Rh(CO)* + (Cp)*": 1}, "formation_energy_eV": {"reaction": "Rh(solid) + 6 CH4(g) + H2O(g) → RhCp(CO)* + 10.5 H2(g)", "rev-vdW-DF2": 5.98, "r²SCAN+rVV10": 6.72, "optB88-vdW": 5.87, "RPBE": 7.55, "range": "1.68 eV, 26% of their mean size (0.85 eV without RPBE)", "signs": "agree"}, "in_rev-vdW-DF2": {"bonded": "Rh to 2 Al and 2 Rh; C to 1 Rh", "bonds_to_the_slab_Å": {"Rh1–Al(s)": [2.47, 2.48], "Rh1–Rh(s)": [2.78, 3.04], "C12–Rh(s)": [2.0]}, "own_bonds_Å": {"Rh1–C2": 2.3, "Rh1–C4": 2.3, "C2–C4": 1.42, "Rh1–C6": 2.3, "C4–C6": 1.44, "Rh1–C8": 2.29, "C6–C8": 1.42, "Rh1–C10": 2.27, "C2–C10": 1.44, "C8–C10": 1.44, "Rh1–C12": 2.03, "C12–O13": 1.18}, "bader_charge_e": -0.85, "bader_charges_e": {"Rh1": -0.48, "C2": -0.08, "C4": -0.07, "C6": -0.07, "C8": -0.08, "C10": -0.11, "C12": 0.8, "O13": -1.13}, "work_function_eV": {"clean": 5.05, "with_it": 4.4}, "d_band_centre_of_the_bonded_atoms_when_clean_eV": -1.61, "largest_move_of_a_slab_atom_Å": 0.13, "wavenumbers_cm-1": "37 54 65 68 100 124 140 236 242 274 314 376 426 466 546 559 767 786 794 805 808 872 887 976 997 1036 1037 1100 1243 1316 1329 1391 1420 1790 3132 3136 3143 3149 3159", "poses_and_their_eV_above_it_on_the_structures_mesh": [["Rh to 2 Al and 2 Rh; C to 1 Rh", 0.0], ["Rh to 2 Al and 2 Rh; C to 1 Rh (×3)", 0.2]], "structure_Å": "Rh1 0.00 0.00 1.87; C2 -1.69 -0.24 3.41; H3 -2.52 -0.92 3.27; C4 -0.46 -0.53 4.06; H5 -0.17 -1.48 4.49; C6 0.35 0.67 4.04; H7 1.35 0.76 4.46; C8 -0.38 1.69 3.38; H9 -0.05 2.71 3.21; C10 -1.64 1.13 2.97; H11 -2.46 1.68 2.52; C12 1.66 -1.17 1.95; O13 2.30 -1.61 2.84; Al(s) -1.05 -1.19 -0.03; Al(s) 0.77 1.39 -0.03; Rh(s) -1.85 1.31 -0.16; Rh(s) 1.64 -1.16 -0.06"}, "run_times": ["a search for a fragment's poses with the learned potential PET-MAD (77 atoms): 672 s on 16 vCPUs (Intel Xeon).", "relaxations with a learned potential, and not DFT (77 atoms): 21 s on one shared H100.", "rev-vdW-DF2 relaxation of a slab, 6 runs (64 to 77 atoms): 21 to 612 s each on 16 vCPUs (AMD EPYC, Intel Xeon).", "rev-vdW-DF2 single point on a slab, with a search for lower electronic states, 3 runs (64 to 77 atoms): 12 to 379 s each on 16 vCPUs (AMD EPYC, Intel Xeon).", "r²SCAN+rVV10 single point on a slab, with a search for lower electronic states, 2 runs (64 to 77 atoms): 72 to 134 s each on 16 vCPUs (AMD EPYC, Intel Xeon).", "optB88-vdW single point on a slab, with a search for lower electronic states, 2 runs (64 to 77 atoms): 21 to 31 s each on 16 vCPUs (AMD EPYC).", "RPBE single point on a slab, with a search for lower electronic states, 2 runs (64 to 77 atoms): 18 to 24 s each on 16 vCPUs (AMD EPYC).", "rev-vdW-DF2 force constants of an adsorbate by finite differences in the DFT code, 3 runs (77 atoms): 308 to 505 s each on 16 vCPUs (AMD EPYC, Intel Xeon)."]}